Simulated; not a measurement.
{"formula": "Li2CdGeS4", "space_group": "Pmn2_1", "property": "relaxed structure and ground state", "method": {"name": "revPBE+D3", "program": "dft", "in_general": "The crystal is relaxed with density functional theory in a plane-wave PAW code, using revPBE+D3, with spin. That is revPBE, a GGA functional, with the D3(BJ) correction for dispersion forces. DFT starts from a learned potential's guess (PET-MAD or PET-OMat) where that lies near the starting structure, and from the starting structure too where the guess goes far. A few collinear magnetic orders are tried wherever a moment survives, and the relaxation keeps the starting symmetry unless such an order lowers it. All this is at 0 K, for perfectly ordered crystals, without zero-point energy, spin–orbit coupling or a Hubbard U."}, "structure": {"cell": {"a": 7.706, "b": 6.658, "c": 6.317}, "sites": [["Li", "4b", 0.2463, 0.1722, 0], ["Cd", "2a", 0, 0.3473, 0.4995], ["Ge", "2a", 0, 0.6763, 1.0001], ["S", "2a", 0, 0.3564, 0.9009], ["S", "2a", 0, 0.6997, 0.3513], ["S", "4b", 0.23, 0.8381, 0.8726]], "relaxed_in": "revPBE+D3", "starting_structure": "a measured one from the Crystallography Open Database", "before_relaxation": {"space_group": "Pmn2_1", "cell": {"a": 7.737, "b": 6.85, "c": 6.369}, "sites": [["Li", "4b", 0.2454, 0.1689, 0], ["Cd", "2a", 0, 0.3525, 0.4947], ["Ge", "2a", 0, 0.6739, 0.9981], ["S", "2a", 0, 0.3659, 0.8947], ["S", "2a", 0, 0.6928, 0.3441], ["S", "4b", 0.2293, 0.8313, 0.8768]]}}, "values": {"volume_Å3_per_atom": 20.26, "density_g_per_cm3": 3.35, "formation_energy_eV_per_atom": -0.914, "band_gap_eV": 2.55, "least_direct_gap_eV": 2.55, "magnetic_order": "none"}, "measured": ["Measured at an unlisted temperature: a = 7.737 Å, b = 6.850 Å and c = 6.369 Å (Lekse et al., Inorganic Chemistry, 2009; COD 4302973). The relaxed volume is 4.0% smaller. In the measured cell, the relaxed fractional coordinates put every atom within 0.08 Å of its measured place."], "notes_on_the_results": {"notes": ["Relaxed Li₂CdGeS₄: space group Pmn2_1, 16 atoms in the primitive cell, 20.26 Å³ per atom, 3.35 g/cm³", "Neighbours: Li has 4 S at 2.33 to 2.37 Å [LiS₄ tetrahedron, angles 105 to 112°]. Cd has 4 S (1 at 2.53, 1 at 2.54 and 2 at 2.55 Å) [CdS₄ tetrahedron]. Ge has 4 S at 2.22 Å [GeS₄ tetrahedron]. S1 has 1 Ge at 2.22 Å, 2 Li at 2.34 Å and 1 Cd at 2.54 Å. S2 has 1 Ge at 2.22 Å, 2 Li at 2.33 Å and 1 Cd at 2.53 Å. S3 has 1 Ge at 2.22 Å, 2 Li at 2.36 and 2.37 Å and 1 Cd at 2.55 Å. The shortest Li–Cd distance is 3.75 Å, Li–Li 3.80 Å, Li–Ge 3.81 Å and Cd–Ge 3.84 Å.", "Formation energy: −0.914 eV per atom, from bcc Li (space group Im-3m), hcp Cd (space group P6_3/mmc), Ge (space group Fd-3m) and orthorhombic S₈ (space group Fddd).", "Magnetism: no moments survive from a start with parallel spins.", "Band gap (revPBE+D3): 2.55 eV, direct, at Γ."]}, "run_times": {"this_calculation": ["revPBE+D3 single point, 2 runs (16 atoms): 32 s (36 k-points, spin-polarised) and 33 s (120 k-points) on 4 vCPUs (Intel Xeon).", "revPBE+D3 relaxation (16 atoms, 36 k-points, 6 steps): 31 s on 4 vCPUs (Intel Xeon).", "revPBE+D3 single point with band energies, 2 runs (16 atoms, 36 k-points): 8 s (bands at 4 k-points) and 36 s (bands at 55 k-points) on 4 vCPUs.", "s-dftd3, D3 dispersion energies at several volumes (16 atoms): 1 s on 4 vCPUs (AMD EPYC).", "Together these used 9.4 vCPU-minutes."]}}